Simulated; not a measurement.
{"subject": "Segregation of P to the coincidence interface of Cu(111) with N-terminated wurtzite AlN(000-1)", "series": ["Guests at the coincidence interface of Cu(111) with N-terminated wurtzite AlN(000-1), in which the guest changes", "P at the interfaces of Cu (fcc), in which the other material or the faces that meet changes"], "method": "Plane-wave PAW r²SCAN, at a cutoff of 510 eV, with no spin–orbit coupling, zero-point energy or entropy. The periodic cell has 160 sites and one guest for every 0.72 nm² of the interface, 9.1 Å from its images. Its size is fixed, and its second interface, whose atoms are held, is 14.5 Å away across the Cu. The learned potential PET-MAD proposed forms at the interface from 66 starts. r²SCAN relaxed 6 of those forms, mostly the likeliest to be lowest. The perfect crystal, in a cell of 108 sites, was searched likewise. The starts had the guest both on sites and in holes, and an atom that it replaces goes to the perfect crystal. A guest beside a vacancy wasn't tried, and a large one may lie lower there. Nor was it tried on the sites of the AlN or inside that, where it may lie lower. Relaxations ran to 0.015 eV/Å, looser than the program's default, on 6 k-points with a Gaussian smearing of 0.25 eV. Each energy is a single point on 34 k-points, at a smearing of 0.15 eV, with a search for lower electronic states, extrapolated to no smearing. In those the program solves a few k-points and interpolates to the rest, which isn't its default, and the search's trials take a coarser mesh. The other cells' meshes are about as dense. The other methods are such single points on r²SCAN's lowest structures, scaled to their own volume of Cu: PBEsol (480 eV, lengths × 0.9964) and RPBE (480 eV, lengths × 1.0269). Neighbours are an element's atoms up to 1.25 times as far as its nearest. A segregation energy is a form's energy less that of the guest's lowest form in the perfect crystal, so a negative one means that the interface binds it. Whether the guest would dissolve or precipitate isn't tested.", "known_errors": "In our tests on 6 cases at interfaces, twice the area moved the lowest segregation energy by 0.04 eV on average (8% of the mean size, and at most 0.11 eV), and the change in the work of separation by 0.07 eV on average (8% of the mean size, and at most 0.18 eV). Harder searches on other potentials found a form over 0.05 eV lower, in the bulk or at the interface, in none of 20 random cases, and on the faces in 4 of 20. None of those tests had a compound wire or SiO2. ", "lab_check": "Too few measurements could be compared to pass or fail our segregation energies at interfaces. Against the only one, a loosely measured enthalpy at Al's interface with Al₂O₃, r²SCAN bound the guest too weakly, by 57% of the measured size.", "clean_interface": {"method": "r²SCAN", "surface_cells_of_wire_and_partner": [13, 9], "angle_between_their_shortest_lattice_vectors_deg": 13.9, "wire_strain_percent": 0, "partner_principal_strains_percent": [-2.2, -2.2], "wire_thickness_A": 14.5, "partner_thickness_A": 10.3, "wire_atoms_in_a_full_layer": 13, "wire_atoms_added_at_the_interface": -3, "wires_outer_layers": [{"atoms": 10, "spacing_from_the_partners_first_layer_A": 1.85}], "pairs_across_the_interface": {"Cu-Al": {"shortest_A": 2.76, "within_3.04_A": {"pairs_per_nm2": 25.0, "mean_A": 2.9}}, "Cu-N": {"shortest_A": 1.92, "within_2.44_A": {"pairs_per_nm2": 16.7, "mean_A": 2.06}}}, "work_of_separation_J_m2": 4.02, "parted_face": "The faces keep the interface's own arrangement or number of atoms, so they aren't both perfect.", "work_of_adhesion_against_a_perfect_face_J_m2": 3.29, "work_of_parting_one_layer_within_the_wire_J_m2": 3.4, "found_by": "learned potentials' searches over translations and the number of the wire's atoms, with the lowest forms relaxed in r²SCAN. The orientation and termination were chosen, and the interface was kept sharp."}, "in_the_perfect_crystal": [{"form": "in place of Cu", "r²SCAN": {"site_without_the_guest": {"neighbours": "12 Cu at a mean 2.53 Å", "Voronoi_volume_A3": 11.4}, "guest_to_neighbours_A": {"Cu": [2.53, 2.53, 2.53, 2.53, 2.53, 2.53, 2.53, 2.53, 2.53, 2.53, 2.53, 2.53]}, "guest_Voronoi_volume_A3": 11.4, "largest_move_of_the_host_A": 0.03, "guest_Bader_charge_e": -0.57}}], "at_the_interface": [{"form": "in place of Cu, 3.0 Å from the plane", "such_places_per_nm2": 4.17, "r²SCAN": {"site_without_the_guest": {"neighbours": "11 Cu at a mean 2.51 Å", "Voronoi_volume_A3": 11.7}, "guest_to_neighbours_A": {"Cu": [2.26, 2.44, 2.44, 2.44, 2.46, 2.48, 2.53, 2.56, 2.59, 2.6, 2.66]}, "guest_Voronoi_volume_A3": 11.3, "largest_move_of_the_host_A": 0.18, "guest_Bader_charge_e": -0.58, "segregation_energy_eV": -0.53}}, {"form": "in place of Cu, 2.9 Å from the plane", "such_places_per_nm2": 4.17, "r²SCAN": {"site_without_the_guest": {"neighbours": "11 Cu at a mean 2.52 Å", "Voronoi_volume_A3": 11.9}, "guest_to_neighbours_A": {"Cu": [2.3, 2.38, 2.45, 2.46, 2.49, 2.51, 2.51, 2.53, 2.54, 2.57, 2.75]}, "guest_Voronoi_volume_A3": 11.4, "largest_move_of_the_host_A": 0.22, "guest_Bader_charge_e": -0.59, "segregation_energy_eV": -0.52}}, {"form": "in place of Cu, 0.9 Å from the plane", "such_places_per_nm2": 4.17, "r²SCAN": {"site_without_the_guest": {"neighbours": "1 N at a mean 1.93 Å and 8 Cu at a mean 2.63 Å", "Voronoi_volume_A3": 13.0}, "guest_to_neighbours_A": {"N": [1.76], "Cu": [2.35, 2.37, 2.39, 2.45, 2.49, 2.56, 2.74]}, "guest_Voronoi_volume_A3": 11.4, "largest_move_of_the_host_A": 0.61, "guest_Bader_charge_e": 0.33, "segregation_energy_eV": -0.44}}, {"form": "in place of Cu, 1.0 Å from the plane (the roomiest site)", "such_places_per_nm2": 4.17, "r²SCAN": {"site_without_the_guest": {"neighbours": "1 N at a mean 1.92 Å and 7 Cu at a mean 2.64 Å", "Voronoi_volume_A3": 14.1}, "guest_to_neighbours_A": {"N": [1.75], "Cu": [2.27, 2.38, 2.38, 2.48, 2.5]}, "guest_Voronoi_volume_A3": 12.7, "largest_move_of_the_host_A": 0.32, "guest_Bader_charge_e": 0.39, "segregation_energy_eV": -0.41}}, {"form": "in place of Cu, 2.9 Å from the plane (the tightest site)", "such_places_per_nm2": 1.39, "r²SCAN": {"site_without_the_guest": {"neighbours": "12 Cu at a mean 2.52 Å", "Voronoi_volume_A3": 11.3}, "guest_to_neighbours_A": {"Cu": [2.36, 2.36, 2.36, 2.48, 2.48, 2.49, 2.62, 2.62, 2.63, 2.64, 2.64, 2.64]}, "guest_Voronoi_volume_A3": 11.2, "largest_move_of_the_host_A": 0.06, "guest_Bader_charge_e": -0.6, "segregation_energy_eV": -0.39}}, {"form": "on a site of Cu, whose atom it has pushed into a hole, 0.9 Å from the plane", "such_places_per_nm2": 4.17, "r²SCAN": {"site_without_the_guest": {"neighbours": "1 N at a mean 1.93 Å and 8 Cu at a mean 2.63 Å", "Voronoi_volume_A3": 13.0}, "guest_to_neighbours_A": {"N": [1.78], "Cu": [2.39, 2.42, 2.5, 2.52, 2.62, 2.67, 2.71, 2.72]}, "guest_Voronoi_volume_A3": 11.8, "largest_move_of_the_host_but_for_the_pushed_atom_A": 0.97, "guest_Bader_charge_e": 0.24, "segregation_energy_eV": -0.18}}], "lowest_form": {"segregation_energy_eV": {"r²SCAN": -0.53, "RPBE": -0.42}, "agreement": "The methods agree on the sign. In r²SCAN and RPBE the interface binds the guest. They span 0.11 eV, or 21% of the largest."}, "cohesion": {"method": "The cell is parted between its two materials by 13 Å of vacuum, with a dipole correction, and relaxed. The change in the work of separation is the guest's energy on the faces less that in its lowest form at the interface (Rice and Wang's measure), so a positive one strengthens it and a negative one embrittles it. This is ideal brittle parting, with no plasticity, and it matters only as far as the guest gathers there. r²SCAN relaxed 8 of the potential's forms on the faces. Some places that would also draw an added Cu atom out of the perfect crystal aren't counted for an added guest. The two materials stay joined at the cell's second interface.", "lab_check": "This sort missed its lab check, of the sign of a guest's effect on adhesion. With the guest in the lowest form that counted on either face, r²SCAN (in some cases r²SCAN+rVV10) had the right sign in 12 of 13 cases where it lowers a measured adhesion, and in 6 of 11 where it raises one (3 of 11 before we found values on oxides' faces unsound, and stopped counting them). With the guest kept on the wire's face those were 9 of 13 and 9 of 11. Most of the measurements are loose, and a bare face can be far more reactive than a real one.", "doubts": ["Some of these results are doubtful; see the notes after them."], "with_the_guest_on_the_face_of_the_wire": {"form": "in place of Cu, in the outermost plane of the face of Cu", "r²SCAN": {"site_without_the_guest": {"neighbours": "6 Cu at a mean 2.49 Å"}, "guest_to_neighbours_A": {"Cu": [2.4, 2.4, 2.4, 2.4, 2.4, 2.41]}, "largest_move_of_the_host_A": 0.16, "guest_Bader_charge_e": -0.59, "change_in_work_function_eV": 0.13, "segregation_energy_eV": -1.74}, "change_in_work_of_separation_eV_per_guest": {"r²SCAN": -1.2, "RPBE": -0.99}}, "with_the_guest_on_the_face_of_the_other_material": {"form": "added, 1.0 Å beyond the outermost plane of the face of AlN", "r²SCAN": {"guest_to_neighbours_A": {"N": [1.8, 1.83, 1.83]}, "largest_move_of_the_host_A": 0.37, "guest_Bader_charge_e": 1.9, "change_in_work_function_eV": 0.3}}, "notes_on_the_results": {"doubts": ["Relaxed again without the guest, the host of the form on the Cu ends in another form, 0.66 eV below the clean parted cell in r²SCAN. The guest's energies there count from that host. If it takes that form only once the guest has gone, they're too high by as much.", "In r²SCAN, PBEsol and RPBE, on the faces, the cell without the guest is magnetic, and the guest can change its moments.", "The clean Cu parts more easily within itself, so this isn't where the joint would break, and its own atoms may also gain by staying on the other face.", "So its faces are metastable, and the value of a guest that disturbs them is unsure by up to about 1.5 eV."]}}, "structure": {"about": "The lowest form at the interface, relaxed in r²SCAN, in Å, from the guest outwards. The interface is normal to z.", "cell": [[8.849, 2.19, 0.0], [-6.321, 6.569, 0.0], [0.0, 0.0, 24.717]], "atoms": "P 0.00 0.00 0.00; Cu -0.13 -1.18 1.92; Cu 2.44 -0.09 0.06; Cu 0.15 1.40 2.00; Cu -1.23 2.11 0.02; Cu 1.24 0.62 -2.03; Cu -1.28 0.60 -2.04; Cu -2.52 -0.16 0.03; Cu 1.35 2.17 0.04; Cu 1.22 -2.28 0.01; Cu -0.02 -1.57 -2.07; Cu -1.31 -2.32 0.01; Cu -2.44 1.29 2.01; Cu 0.01 2.83 -2.07; Cu 2.53 -1.58 -2.06; Cu 2.63 1.35 2.15; Cu -2.57 -1.59 -2.08; Cu -2.76 -1.78 1.98; N -0.04 -1.10 3.84; Cu 3.66 -0.84 2.02; N 0.80 1.80 3.81; Cu -3.77 2.05 0.00; Cu -2.52 2.79 -2.08; Cu 2.53 2.80 -2.07; Cu -0.02 1.34 -4.11; Cu 3.76 0.61 -2.07; Cu -3.80 0.61 -2.06; Cu -1.21 3.69 2.00; Cu 2.38 -3.08 1.99; Cu 1.25 -0.85 -4.12; Cu -1.28 -0.85 -4.13; Cu 3.75 -2.32 0.01; Cu -1.07 -3.83 1.97; Cu -1.26 -3.75 -2.08; Cu 1.28 -3.74 -2.09; Al 1.24 0.10 4.40; N -2.16 1.10 3.90; Al -1.71 -0.60 4.43; N 2.95 -0.33 3.80; Cu 4.98 -0.16 -0.04; Cu 2.50 1.34 -4.11; Cu -2.54 1.33 -4.12; Cu -5.02 -0.15 0.02; Al -0.88 2.31 4.45; Cu -0.01 -3.03 -4.14; N -2.98 -1.81 3.88; Al 0.38 -2.80 4.41; N 2.08 -3.27 3.89; Cu 1.25 3.54 -4.14; Cu -1.27 3.53 -4.14; Cu -5.07 1.27 2.00; N -0.90 -4.00 3.87; Cu 3.78 -0.84 -4.13; Cu -3.81 -0.84 -4.13; Cu 5.04 -1.59 -2.09; Cu 2.52 -3.03 -4.14; Al 2.03 3.05 4.40; Cu -2.54 -3.03 -4.15; Al 3.34 -2.05 4.45; Al -3.85 1.59 4.45; Al 4.20 0.89 4.42; Cu -0.02 -0.12 -6.20; N -5.13 0.39 3.80; N 1.24 0.12 6.32; Cu -6.26 2.10 -0.05; N -1.71 -0.60 6.35; Cu 1.25 2.07 -6.19; Cu -1.28 2.07 -6.18; Cu 2.51 -0.11 -6.19; Cu -5.07 1.35 -4.13; Cu -2.54 -0.12 -6.20; Cu 1.24 -2.30 -6.20; Cu 6.35 -2.27 -0.01; Cu -1.28 -2.30 -6.23; N -0.87 2.32 6.36; N 5.02 -2.55 3.90; N 0.38 -2.79 6.34; Al -0.03 -1.09 6.94; Al 0.81 1.82 6.94; N 2.06 3.04 6.33; Al -2.14 1.10 6.94; N 3.34 -2.05 6.35; Al 2.92 -0.35 6.94; Cu -3.81 2.07 -6.18; N -3.84 1.59 6.35; Cu 3.78 -2.29 -6.19; N 4.18 0.88 6.33; Al -2.98 -1.81 6.94; Al 6.28 -1.32 4.44; Al 2.07 -3.27 6.94; Cu 5.04 -0.10 -6.21; Cu -5.09 -0.11 -6.18; Al -0.88 -4.01 6.93; Cu -1.29 0.61 -8.25; Cu 1.25 0.62 -8.26; Cu -0.02 -1.56 -8.30; Al -5.10 0.38 6.95; Cu -0.01 2.80 -8.24; Cu 2.51 -1.55 -8.24; Cu -2.56 -1.57 -8.30; N -0.03 -1.09 8.85; Al 5.02 -2.54 6.95; N 6.28 -1.32 6.35; Cu -2.55 2.81 -8.21; Cu 2.50 2.80 -8.26; N 0.81 1.83 8.85; Cu 3.76 0.62 -8.26; Cu -3.83 0.61 -8.23; Cu -6.35 2.08 -6.21; Cu 1.24 -3.76 -8.25; Cu 6.31 -2.30 -6.21; N -2.14 1.11 8.86; Cu -1.28 -3.76 -8.30; N 2.92 -0.35 8.85; N -2.98 -1.81 8.85; Al 1.23 0.13 9.46; Al -1.71 -0.60 9.45; N 2.08 -3.27 8.86; N -0.88 -4.01 8.85; Al -0.87 2.32 9.46; Cu 5.04 -1.57 -8.25; Al 0.39 -2.79 9.45; Al 2.07 3.05 9.46; N -5.09 0.38 8.85; Al 3.34 -2.05 9.46; Al -3.83 1.59 9.46; Al 4.18 0.87 9.45; Cu -0.05 1.34 -10.32; Cu 1.25 -0.83 -10.37; N 5.02 -2.54 8.86; Cu -1.32 -0.83 -10.41; Cu -2.57 1.36 -10.26; Cu 2.50 1.35 -10.39; Cu -0.01 -3.01 -10.41; Cu -1.29 3.52 -10.26; Cu 2.51 -3.02 -10.26; Cu 1.23 3.52 -10.37; Cu 3.78 -0.85 -10.32; Cu -3.83 -0.83 -10.37; Al 6.29 -1.32 9.45; N 1.23 0.14 11.37; N -1.70 -0.60 11.36; Cu -5.09 1.37 -10.32; N -0.86 2.33 11.38; N 0.39 -2.79 11.36; N 2.08 3.05 11.37; N 3.33 -2.05 11.38; Al -0.02 -1.09 12.00; N -3.82 1.58 11.38; N 4.19 0.86 11.37; Al 0.82 1.84 12.02; Cu 6.30 -0.86 -10.41; Al -2.12 1.10 12.00; Al 2.91 -0.34 12.02; Al -2.97 -1.80 12.00; Al 2.07 -3.28 12.00; Al -0.88 -4.00 12.00; N 6.29 -1.31 11.36; Al -5.09 0.37 12.02; Al 5.02 -2.52 12.00"}, "notes_on_the_results": {"doubts": ["In PBEsol, at the interface, there's no value. Another form or spin state lies over 0.05 eV below r²SCAN's lowest there, in that method."]}, "run_times": ["relaxations with the learned potential PET-MAD, which propose the guest's sites, 3 runs (108 to 160 atoms): 177 to 889 s each on 16 vCPUs (AMD EPYC).", "r²SCAN relaxation, 14 runs (108 to 161 atoms): 95 to 2,577 s each on 8 vCPUs (AMD EPYC, Intel Xeon).", "r²SCAN single point, with a search for lower electronic states, in the DFT code, 2 runs (108 to 160 atoms): 36 to 134 s each on one H200.", "r²SCAN single point, with a search for lower electronic states, in the DFT code, 2 runs (108 to 160 atoms): 680 to 1,045 s each on 16 vCPUs (AMD EPYC, AMD EPYC 9755).", "PBEsol stresses of the perfect crystal, for its lattice, in the DFT code (1 atoms): 4 s on 16 vCPUs (AMD EPYC).", "PBEsol single point, with a search for lower electronic states, in the DFT code (108 atoms): 512 s on 16 vCPUs (Intel Xeon).", "PBEsol single point, with a search for lower electronic states, in the DFT code, 3 runs (108 to 160 atoms): 22 to 120 s each on one H200.", "RPBE stresses of the perfect crystal, for its lattice, in the DFT code (1 atoms): 5 s on 16 vCPUs (AMD EPYC).", "RPBE single point, with a search for lower electronic states, in the DFT code (108 atoms): 506 s on 16 vCPUs (Intel Xeon).", "RPBE single point, with a search for lower electronic states, in the DFT code, 7 runs (108 to 161 atoms): 29 to 116 s each on one H100.", "r²SCAN single point, with a search for lower electronic states, in the DFT code, 11 runs (160 to 161 atoms): 46 to 143 s each on one H100.", "PBEsol single point, with a search for lower electronic states, in the DFT code, 6 runs (160 to 161 atoms): 29 to 120 s each on one H100.", "RPBE single point, with a search for lower electronic states, in the DFT code, 2 runs (160 atoms): 37 to 138 s each on one H200.", "r²SCAN relaxation (160 atoms): 32 s on one H200.", "r²SCAN relaxation, 15 runs (160 to 161 atoms): 26 to 98 s each on one H100."]}